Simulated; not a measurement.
{"formula": "ZnSb", "space_group": "Pbca", "property": "point defect", "of": {"defect": "C on Sb's site"}, "method": {"name": "r²SCAN supercell at one k-point, searched from several starting structures in PBEsol, corrected for its size, and set against HSE06's band edges", "program": "VASP 6.6.1, with our DFT code for the band edges and the permittivity, and pydefect 0.10.1 for the correction", "known_error": "Twenty-four acceptors' levels were 0.26 eV from measured ones on average, and mostly too deep; formation energies were 0.5 eV off for Schottky and Frenkel pairs, nearly all in halides, and a like calculation of neutral oxygen vacancies was 0.8 eV off."}, "notes": ["Charges from +1 to −1 were calculated, in a supercell of 48 atoms whose images lie 9.9 Å apart. There, at one mean-value k-point, away from Γ, VASP relaxed eight defect structures with PBEsol, and then, with r²SCAN, the best at each charge that the defect held. A relaxation stops, often at its first step in the second functional, once it is predicted to gain under 4 meV more in the first or 8 meV in the second, and that gain is counted. One that runs out of steps may have up to 50 meV left. The size correction (after Kumagai and Oba) uses a static permittivity of 24 to 30 by axis.", "Only the nearest neighbours are listed, so longer bonds may be left out."], "caution": "Some of these results are doubtful; see the notes after them.", "values": {"host_band_gap_eV": 0.62, "stable_charges": [0, -1], "transition_levels": [{"charges": "0/-1", "above_valence_band_eV": 0.0, "below_conduction_band_eV": 0.62, "kind": "shallow acceptor"}], "formation_energy_with_fermi_level_at_valence_band_top_eV": {"0": 3.23, "-1": 3.23}, "formation_energy_with_fermi_level_in_mid_gap_eV": 2.92, "growth_for_these_energies": {"favours_the_defect": "most", "chemical_potentials_from_elements_at_0_K_eV": {"C": 0.0, "Sb": -0.15}, "in_equilibrium_with": ["elemental C", "elemental Zn", "solid ZnSb₂ (structure by analogy)"]}}, "structure": {"cell": {"a": 6.218, "b": 7.732, "c": 8.136}, "sites": [["Zn", "8c", 0.0366, 0.1041, 0.1267], ["Sb", "8c", 0.1416, 0.5832, 0.8913]], "relaxed_in": "r²SCAN", "starting_structure": "a measured one from the Crystallography Open Database"}, "ground_state": {"method": "r²SCAN", "program": "our DFT code", "energy_above_hull_meV_per_atom": 1, "magnetic_order": "none"}, "notes_on_the_results": {"notes": ["Aligned by the mean electrostatic potential, HSE06's valence-band top lies 0.13 eV below r²SCAN's, and its conduction-band bottom 0.14 eV above r²SCAN's, whose gap is 0.36 eV with the supercell's settings. These values leave out spin–orbit coupling, which narrows the ground state's gap by 0.02 eV. Unless it is said below, a deep level stays put while those edges move, so its depth changes by that edge's shift.", "The level (0/−1) is shallow: no deeper state of its hole was found by a search that began in PBEsol, and a hydrogen-like model with a calculated band mass of 0.21 free-electron masses binds it by under 0.01 eV.", "At a charge of −1, it has 4 Zn at 2.08 to 2.25 Å and 1 Sb at 2.26 Å, where Sb had 4 Zn at 2.66 to 2.85 Å and 1 Sb at 2.81 Å, and lies 0.3 Å off the site, and 3 Zn atoms have moved 0.6 to 0.8 Å towards the defect's site.", "Another form of this crystal is 2 meV per atom lower, so this one may be unstable to a distortion that this supercell can't hold.", "The remaining notes are on the crystal's structure and ground state.", "In r²SCAN, a gap as narrow as this crystal's is often half the real one, or less."]}, "run_times": {"this_property": ["Our DFT code, r²SCAN single point (16 atoms, 24 k-points): 13 s on 4 vCPUs (AMD EPYC).", "Our DFT code, HSE06 single point with band energies (16 atoms, 54 k-points, bands at 8 k-points): 8.9 min on 16 vCPUs (AMD EPYC).", "Our DFT code, r²SCAN single point with band energies (16 atoms, 54 k-points, bands at 4 k-points): 18 s on 4 vCPUs (AMD EPYC).", "Our DFT code, r²SCAN DFPT Γ-point phonons, permittivity and Born charges with their ground state (16 atoms, 96 k-points, 8×8×8 k-mesh for the density and further k-points of its own for the field's response): 6.2 min on 16 vCPUs (AMD EPYC).", "pydefect, finite-size charge corrections, 7 runs: 2 to 3 s each on 4 vCPUs (AMD EPYC), summing to 18 s.", "Its runs, timed or not, include those on the perfect crystal, and any on an element, but not those behind its hull of competing phases."]}}